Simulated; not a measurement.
{"series": "Ions by the loss of H from GeHBrₙ, in the gas", "what_changes": "the number of Br ligands, n", "about": "These values are gathered from the members' own records, and the series may have further members that aren't given here. A pair of members is compared in the methods that have both. The methods disagree on it if two put it in opposite orders, each by more than any stated margin, and it's otherwise too close to tell if one is within that margin. Signs are counted likewise. A percentage is null where the mean size is within the margin. Agreement between methods doesn't show that they're right.", "quantities": [{"quantity": "the threshold at 0 K of dissociative attachment, with the electron on what is lost, in eV", "methods_and_checks": ["A threshold is the least energy that an electron has to bring for the parts at rest, with no barrier or resonance calculated, and a negative one means that the step gives out energy. Single points in PySCF, in a triple-zeta basis with diffuse functions (quadruple zeta for CCSD(T)), on ωB97X-D3(BJ) structures, with a shared spin–orbit shift and, unless the value is vertical, zero-point energy. A member may never have been made. Each ion has the lowest form that any start reached. Other isomers weren't searched for, and may lie lower. Thresholds of attachment aren't checked against measurements."], "members": [{"member": "e⁻ + GeH → Ge + H⁻", "note": "One determinant may give only part of the spin–orbit lowering of the free Ge, so thresholds that produce it may be too high.", "ωB97M-V": 2.04, "PBE0-D3(BJ)": 2.15, "r²SCAN-D4": 2.13, "B2GP-PLYP-D3(BJ)": 2.23, "CCSD(T)": 2.07}, {"member": "e⁻ + GeHBr → GeBr + H⁻", "ωB97M-V": 1.99, "PBE0-D3(BJ)": 2.07, "r²SCAN-D4": 2.02, "B2GP-PLYP-D3(BJ)": 2.17, "CCSD(T)": 2.05}, {"member": "e⁻ + GeHBr2 → GeBr2 + H⁻", "ωB97M-V": 0.55, "PBE0-D3(BJ)": 0.77, "r²SCAN-D4": 0.78, "B2GP-PLYP-D3(BJ)": 0.78, "CCSD(T)": 0.64}, {"member": "e⁻ + GeHBr3 → GeBr3 + H⁻", "ωB97M-V": 2.36, "PBE0-D3(BJ)": 2.41, "r²SCAN-D4": 2.3, "B2GP-PLYP-D3(BJ)": 2.57, "CCSD(T)": 2.51}], "agreement": {"margin": 0.05, "all methods": {"on_each_member's_sign": {"agree": 4, "disagree": 0}, "on_each_pair's_order": {"agree": 5, "disagree": 0, "too_close_to_tell": 1}}, "PBE0-D3(BJ) against ωB97M-V": {"on_each_member's_sign": {"agree": 4, "disagree": 0}, "on_each_pair's_order": {"agree": 5, "disagree": 0, "too_close_to_tell": 1}, "mean_difference": 0.115, "mean_absolute_difference_as_percent_of_the_mean_size": 6.6, "mean_absolute_difference_in_changes_between_members_as_percent_of_their_mean_size": 9.9}, "r²SCAN-D4 against ωB97M-V": {"on_each_member's_sign": {"agree": 4, "disagree": 0}, "on_each_pair's_order": {"agree": 5, "disagree": 0, "too_close_to_tell": 1}, "mean_difference": 0.0725, "mean_absolute_difference_as_percent_of_the_mean_size": 5.9, "mean_absolute_difference_in_changes_between_members_as_percent_of_their_mean_size": 17.0}, "B2GP-PLYP-D3(BJ) against ωB97M-V": {"on_each_member's_sign": {"agree": 4, "disagree": 0}, "on_each_pair's_order": {"agree": 5, "disagree": 0, "too_close_to_tell": 1}, "mean_difference": 0.202, "mean_absolute_difference_as_percent_of_the_mean_size": 11.7, "mean_absolute_difference_in_changes_between_members_as_percent_of_their_mean_size": 3.1}, "CCSD(T) against ωB97M-V": {"on_each_member's_sign": {"agree": 4, "disagree": 0}, "on_each_pair's_order": {"agree": 5, "disagree": 0, "too_close_to_tell": 1}, "mean_difference": 0.0825, "mean_absolute_difference_as_percent_of_the_mean_size": 4.8, "mean_absolute_difference_in_changes_between_members_as_percent_of_their_mean_size": 7.1}}}, {"quantity": "the threshold at 0 K of dissociative ionisation, in eV", "methods_and_checks": ["A threshold is the least energy that an electron has to bring for the parts at rest, with no barrier or resonance calculated, and a negative one means that the step gives out energy. Single points in PySCF, in a triple-zeta basis with diffuse functions (quadruple zeta for CCSD(T)), on ωB97X-D3(BJ) structures, with a shared spin–orbit shift and, unless the value is vertical, zero-point energy. A member may never have been made. Each ion has the lowest form that any start reached. Other isomers weren't searched for, and may lie lower. The check that follows covers only the members that are marked as within it. On 16 measured thresholds of dissociative ionisation (of halomethanes, three hydrides and three carbonyls), ωB97M-V is off by a mean of 0.25 eV (2.1%), which passes the limit of 3% that was set beforehand, as do its trends."], "members": [{"member": "e⁻ + GeH → Ge⁺ + H + 2 e⁻", "ωB97M-V": 10.46, "PBE0-D3(BJ)": 10.56, "r²SCAN-D4": 10.76, "B2GP-PLYP-D3(BJ)": 10.45, "CCSD(T)": 10.59}, {"member": "e⁻ + GeHBr → GeBr⁺ + H + 2 e⁻", "ωB97M-V": 10.01, "PBE0-D3(BJ)": 10.0, "r²SCAN-D4": 10.09, "B2GP-PLYP-D3(BJ)": 9.94, "CCSD(T)": 10.08}, {"member": "e⁻ + GeHBr2 → GeBr2⁺ + H + 2 e⁻", "ωB97M-V": 10.95, "PBE0-D3(BJ)": 10.89, "r²SCAN-D4": 10.96, "B2GP-PLYP-D3(BJ)": 10.87, "CCSD(T)": 11.02}, {"member": "e⁻ + GeHBr3 → GeBr3⁺ + H + 2 e⁻", "ωB97M-V": 11.25, "PBE0-D3(BJ)": 11.13, "r²SCAN-D4": 11.18, "B2GP-PLYP-D3(BJ)": 11.14, "CCSD(T)": 11.29}], "agreement": {"margin": 0.05, "all methods": {"on_each_member's_sign": {"agree": 4, "disagree": 0}, "on_each_pair's_order": {"agree": 6, "disagree": 0}}, "PBE0-D3(BJ) against ωB97M-V": {"on_each_member's_sign": {"agree": 4, "disagree": 0}, "on_each_pair's_order": {"agree": 6, "disagree": 0}, "mean_difference": -0.0225, "mean_absolute_difference_as_percent_of_the_mean_size": 0.7, "mean_absolute_difference_in_changes_between_members_as_percent_of_their_mean_size": 16.9}, "r²SCAN-D4 against ωB97M-V": {"on_each_member's_sign": {"agree": 4, "disagree": 0}, "on_each_pair's_order": {"agree": 6, "disagree": 0}, "mean_difference": 0.08, "mean_absolute_difference_as_percent_of_the_mean_size": 1.1, "mean_absolute_difference_in_changes_between_members_as_percent_of_their_mean_size": 28.0}, "B2GP-PLYP-D3(BJ) against ωB97M-V": {"on_each_member's_sign": {"agree": 4, "disagree": 0}, "on_each_pair's_order": {"agree": 6, "disagree": 0}, "mean_difference": -0.0675, "mean_absolute_difference_as_percent_of_the_mean_size": 0.6, "mean_absolute_difference_in_changes_between_members_as_percent_of_their_mean_size": 7.4}, "CCSD(T) against ωB97M-V": {"on_each_member's_sign": {"agree": 4, "disagree": 0}, "on_each_pair's_order": {"agree": 6, "disagree": 0}, "mean_difference": 0.0775, "mean_absolute_difference_as_percent_of_the_mean_size": 0.7, "mean_absolute_difference_in_changes_between_members_as_percent_of_their_mean_size": 6.4}}}, {"quantity": "the threshold at 0 K of dissociative attachment, with the electron on what remains, in eV", "methods_and_checks": ["A threshold is the least energy that an electron has to bring for the parts at rest, with no barrier or resonance calculated, and a negative one means that the step gives out energy. Single points in PySCF, in a triple-zeta basis with diffuse functions (quadruple zeta for CCSD(T)), on ωB97X-D3(BJ) structures, with a shared spin–orbit shift and, unless the value is vertical, zero-point energy. A member may never have been made. Each ion has the lowest form that any start reached. Other isomers weren't searched for, and may lie lower. Thresholds of attachment aren't checked against measurements."], "members": [{"member": "e⁻ + GeH → Ge⁻ + H", "ωB97M-V": 1.65, "PBE0-D3(BJ)": 1.42, "r²SCAN-D4": 1.37, "B2GP-PLYP-D3(BJ)": 1.58, "CCSD(T)": 1.52}, {"member": "e⁻ + GeHBr → GeBr⁻ + H", "ωB97M-V": 1.43, "PBE0-D3(BJ)": 1.25, "r²SCAN-D4": 1.22, "B2GP-PLYP-D3(BJ)": 1.36, "CCSD(T)": 1.38}, {"member": "e⁻ + GeHBr2 → GeBr2⁻ + H", "ωB97M-V": -0.3, "PBE0-D3(BJ)": -0.3, "r²SCAN-D4": -0.24, "B2GP-PLYP-D3(BJ)": -0.3, "CCSD(T)": -0.28}, {"member": "e⁻ + GeHBr3 → GeBr3⁻ + H", "ωB97M-V": -0.74, "PBE0-D3(BJ)": -0.74, "r²SCAN-D4": -0.73, "B2GP-PLYP-D3(BJ)": -0.72, "CCSD(T)": -0.63}], "agreement": {"margin": 0.05, "all methods": {"on_each_member's_sign": {"agree": 4, "disagree": 0}, "on_each_pair's_order": {"agree": 6, "disagree": 0}}, "PBE0-D3(BJ) against ωB97M-V": {"on_each_member's_sign": {"agree": 4, "disagree": 0}, "on_each_pair's_order": {"agree": 6, "disagree": 0}, "mean_difference": -0.102, "mean_absolute_difference_as_percent_of_the_mean_size": 10.0, "mean_absolute_difference_in_changes_between_members_as_percent_of_their_mean_size": 9.8}, "r²SCAN-D4 against ωB97M-V": {"on_each_member's_sign": {"agree": 4, "disagree": 0}, "on_each_pair's_order": {"agree": 6, "disagree": 0}, "mean_difference": -0.105, "mean_absolute_difference_as_percent_of_the_mean_size": 13.6, "mean_absolute_difference_in_changes_between_members_as_percent_of_their_mean_size": 13.9}, "B2GP-PLYP-D3(BJ) against ωB97M-V": {"on_each_member's_sign": {"agree": 4, "disagree": 0}, "on_each_pair's_order": {"agree": 6, "disagree": 0}, "mean_difference": -0.03, "mean_absolute_difference_as_percent_of_the_mean_size": 3.9, "mean_absolute_difference_in_changes_between_members_as_percent_of_their_mean_size": 3.8}, "CCSD(T) against ωB97M-V": {"on_each_member's_sign": {"agree": 4, "disagree": 0}, "on_each_pair's_order": {"agree": 6, "disagree": 0}, "mean_difference": -0.0125, "mean_absolute_difference_as_percent_of_the_mean_size": 7.5, "mean_absolute_difference_in_changes_between_members_as_percent_of_their_mean_size": 8.9}}}]}